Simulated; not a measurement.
{"formula": "NaYb(CO3)F2", "space_group": "Pnma", "property": "refractive index and optical absorption", "method": {"name": "r²SCAN by independent particles, moved to HSE06's gap, without excitons, local fields, phonons or spin–orbit coupling", "program": "dft", "known_error": "We have no test on compounds of ytterbium, and in our tests on 54 other crystals with direct gaps over 1.2 eV, it missed the refractive index measured below the gap by 3% on average."}, "notes": ["Spin–orbit coupling, which is left out, splits a partly filled f shell, and may change the gap and this spectrum markedly.", "The onsets share the error of HSE06's gap. We have no test on such magnets, and in our tests on 44 magnetic insulators of 3d metals HSE06 missed the measured gap by 0.7 eV on average.", "Coordinates of k are in the reciprocal axes of the conventional cell.", "The remaining notes are on the crystal's structure and ground state.", "r²SCAN binds trivalent Yb too weakly, by about 0.6 eV for each Yb atom beyond its usual error, and divalent YbCl₂ by 0.4, in our tests against measurement. It also puts Yb's filled 4f levels too high, which narrows the gap of a compound of divalent Yb or closes it.", "Beside the open 4f shell of trivalent Ce, Eu or Yb, the gap in r²SCAN usually opens at the 4f levels, and was 4 to 8 times too narrow in our tests on five oxides.", "With spin–orbit coupling a gap in r²SCAN is usually too narrow, so it needn't be nearer the real one than the gap without.", "r²SCAN can choose the wrong magnetic order, or give one to a crystal that really has none."], "caution": "Some of these results are doubtful; see the notes after them.", "structure": {"cell": {"a": 6.236, "b": 6.88, "c": 9.108}, "sites": [["Na", "4c", 0.1691, 0.25, 0.2176], ["Yb", "4c", 0.0121, 0.25, 0.5757], ["C", "4c", 0.4574, 0.25, 0.5603], ["O", "4c", 0.1586, 0.25, 0.9553], ["O", "4c", 0.3325, 0.25, 0.4481], ["O", "4c", 0.3649, 0.25, 0.6877], ["F", "8d", 0.0441, 0.5593, 0.6307]], "relaxed_in": "r²SCAN", "starting_structure": "a measured one from the Crystallography Open Database"}, "values": {"refractive_index_at_long_wavelengths": 1.56, "electronic_permittivity": 2.43, "refractive_index_at_589_nm": 1.57, "refractive_index_at_589_nm_by_polarisation": {"along a": 1.69, "along b": 1.47, "along c": 1.56}, "birefringence_at_long_wavelengths": 0.194, "birefringence_at_589_nm": 0.218, "abbe_number": 44, "onset_of_direct_absorption_at_1_per_μm_eV": 4.22, "onset_above_band_gap_eV": 0.01, "onset_of_direct_absorption_at_10_per_μm_eV": 4.25, "direct_absorption_at_589_nm_per_μm": 0, "efficiency_of_an_ideal_solar_cell_0.5_μm_thick_by_direct_absorption_percent": 0.0}, "ground_state": {"method": "r²SCAN", "program": "dft", "energy_above_hull_meV_per_atom": 0, "magnetic_order": "ferromagnetic", "kind_of_order_is_decided_in_this_method": false}, "notes_on_the_results": {"notes": ["The shift to HSE06's gap, of 3.21 eV, is probably set by d or f levels. It would then be false for the other transitions, and this spectrum far from the real one.", "Every transition is moved up by 3.21 eV, which makes the least direct gap 4.22 eV, as in HSE06. That is also its band gap.", "The transition across r²SCAN's least direct gap, at a point near k = (0.17, 0, 0), is forbidden or nearly so: its Kane energy 2|p|²/m is under 0.01 eV. No transition at that point up to 3.0 eV higher has a mean Kane energy of 1 eV. But absorption is strong just above that gap, so the transition across the least direct gap doesn't describe the edge.", "Some polarisation reaches 1 per μm at 4.22 eV, and at 4.32 eV all of them do, a spread of 0.09 eV. By axis, it is first reached at 4.22 eV along a, 4.32 eV along b and 4.26 eV along c.", "Up to 11 eV, the mean ε₂, smoothed by 0.1 eV, has peaks of 1.2 at 4.7 eV, 0.13 at 6.4 eV, 0.36 at 9.9 eV and 3.3 at 10.6 eV.", "The shift exceeds the gap that it corrects, so the strength of the absorption near the edge is uncertain. Where that absorption is strong, the index is uncertain too, even at long wavelengths. In a magnet one shift for all transitions is crude, and those within an ion's own shell, which colour many such crystals, are missing. Local fields, which are strong in a molecule or a molecular ion, would lower the index most along its bonds, and can halve the birefringence, though they hardly changed a carbonate's. r²SCAN misplaces the f levels of Yb, so the transitions from or to them are unreliable.", "The remaining notes are on the crystal's structure and ground state.", "The magnetic order is undecided, since the lowest states are too close to rank with confidence.", "The ground state's band edges weren't searched for again with spin–orbit coupling, so its gap with that may be too wide."]}, "run_times": {"this_property": ["HSE06 single point with band energies (32 atoms, 24 k-points, bands at 5 k-points, spin-polarised): 16 min on 16 vCPUs (AMD EPYC).", "r²SCAN single point with independent-particle optics, 2 runs (32 atoms, 96 k-points, spin-polarised): 2.0 min (1 k-point for the optics, 60 empty bands) and 15 min (108 empty bands, k·p interpolation between the k-points) on 16 vCPUs (AMD EPYC).", "Together these used 8.9 vCPU-hours."]}}